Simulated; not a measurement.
{"formula": "V2FeRuSb2", "space_group": "Pm", "property": "relaxed structure and formation energy", "method": {"name": "r²SCAN", "program": "dft", "known_error": "On magnetic metals in our tests, it missed measured formation enthalpies by 0.08 eV per atom and volumes by 2% on average. Its competing phases and elements may have used any of our builds. Put on one zero, their energies agreed within 0.13 meV per atom in nine of ten, but about one magnetic run in fifty ended in another state."}, "notes": ["A learned potential took the relaxation's first steps, and DFT finished it. No distortion of lower symmetry was looked for, except any that an order of spins or orbitals brings, so the crystal may be unstable against one.", "The values with spin–orbit coupling rest on a further run, with no atom moved and the spins started along c. All the others leave it out.", "The hull is built from a list of measured and predicted phases of these elements, in the same method. Most of those were relaxed by a learned potential and then loosely by DFT, which in a few left the potential's cell as it was.", "In our tests the cohesive energies of 22 transition metals missed by 0.4 eV per atom on average, and a compound carries its elements' errors in proportion.", "A label such as V1 counts that element's sites, in the structure's order.", "Our list of phases has no other structure of this formula, so none was compared.", "r²SCAN puts the magnetic metals Cr, Fe and Co too low in energy beside many of their compounds, so one that has been made can seem unstable, most of all where that element is among its competing phases. In our tests, the formation energies of CoSb, Co₂P, Zr₂Co, HfCo₂, FeGe, FeSi and Cr₃Si lay about 0.1 to 0.2 eV per atom above measured ones, but those of Pt's alloys with Cr or Fe (CrPt₃, FePt, FePt₃ and Fe₃Pt) lay about as far below.", "r²SCAN can give a metal moments that are too large, or that the real one lacks, and can choose the wrong order."], "caution": "Some of these results are doubtful; see the notes after them.", "structure": {"cell": {"a": 7.256, "b": 4.176, "c": 13.913, "beta": 99.91}, "sites": [["V", "1a", 0, 0, 0], ["V", "1a", 0.2454, 0, 0.7504], ["V", "1a", 0.493, 0, 0.5016], ["V", "1a", 0.746, 0, 0.2438], ["V", "1b", 0.001, 0.5, 0.5016], ["V", "1b", 0.2445, 0.5, 0.2443], ["V", "1b", 0.4981, 0.5, 0.002], ["V", "1b", 0.7521, 0.5, 0.7524], ["Fe", "1a", 0.1847, 0, 0.5634], ["Fe", "1a", 0.6846, 0, 0.0629], ["Fe", "1a", 0.9375, 0, 0.8134], ["Fe", "1b", 0.1855, 0.5, 0.0612], ["Ru", "1a", 0.4313, 0, 0.3089], ["Ru", "1b", 0.4347, 0.5, 0.8128], ["Ru", "1b", 0.6845, 0.5, 0.5643], ["Ru", "1b", 0.9348, 0.5, 0.3087], ["Sb", "1a", 0.1233, 0, 0.3799], ["Sb", "1a", 0.3705, 0, 0.1191], ["Sb", "1a", 0.6329, 0, 0.8785], ["Sb", "1a", 0.8825, 0, 0.6292], ["Sb", "1b", 0.1164, 0.5, 0.8764], ["Sb", "1b", 0.363, 0.5, 0.623], ["Sb", "1b", 0.6225, 0.5, 0.375], ["Sb", "1b", 0.8714, 0.5, 0.1188]], "relaxed_in": "r²SCAN", "before_relaxation": {"source": "a calculated one from the Open Quantum Materials Database", "space_group": "Pm", "cell": {"a": 7.241, "b": 4.167, "c": 13.879, "beta": 99.8}, "sites": [["V", "1a", 0, 0, 0], ["V", "1a", 0.2435, 0, 0.7517], ["V", "1a", 0.492, 0, 0.503], ["V", "1a", 0.7453, 0, 0.2416], ["V", "1b", 0.0029, 0.5, 0.5033], ["V", "1b", 0.2443, 0.5, 0.2424], ["V", "1b", 0.4981, 0.5, 0.0029], ["V", "1b", 0.7548, 0.5, 0.7542], ["Fe", "1a", 0.1857, 0, 0.565], ["Fe", "1a", 0.6852, 0, 0.0629], ["Fe", "1a", 0.9392, 0, 0.8156], ["Fe", "1b", 0.1849, 0.5, 0.0606], ["Ru", "1a", 0.431, 0, 0.3079], ["Ru", "1b", 0.4352, 0.5, 0.8151], ["Ru", "1b", 0.686, 0.5, 0.5667], ["Ru", "1b", 0.9356, 0.5, 0.3083], ["Sb", "1a", 0.1239, 0, 0.3817], ["Sb", "1a", 0.3695, 0, 0.1173], ["Sb", "1a", 0.6354, 0, 0.8798], ["Sb", "1a", 0.8846, 0, 0.6315], ["Sb", "1b", 0.1152, 0.5, 0.8776], ["Sb", "1b", 0.3623, 0.5, 0.6247], ["Sb", "1b", 0.6233, 0.5, 0.3762], ["Sb", "1b", 0.8711, 0.5, 0.1172]]}}, "values": {"formation_energy_eV_per_atom": -0.206, "energy_above_hull_meV_per_atom": 57, "cohesive_energy_eV_per_atom": 4.44, "band_gap_eV": 0.0, "states_at_fermi_level_per_eV_per_atom": 0.07, "unenhanced_sommerfeld_coefficient_mJ_per_K2_per_mol_of_atoms": 0.17, "density_g_per_cm3": 8.03, "volume_Å3_per_atom": 17.31, "magnetic_order": "antiferromagnetic", "kind_of_order_is_decided_in_this_method": true, "net_moment_μB_per_formula_unit": 0.0, "formation_energy_with_spin_orbit_eV_per_atom": -0.203, "band_gap_with_spin_orbit_eV": 0.0, "states_at_fermi_level_with_spin_orbit_per_eV_per_atom": 0.07, "dimensions_of_bonding": 3, "is_polar": true, "nearest_neighbours_Å": {"V–Fe": 2.48, "Fe–Sb": 2.51, "V–Ru": 2.56, "Ru–Sb": 2.59}, "neighbours": {"V1": "4 Fe (2 at 2.55, 1 at 2.56 and 1 at 2.59 Å) and 6 Sb (1 at 2.90, 3 at 2.91 and 2 at 2.92 Å)", "V2, V5 and V8": "2 Fe at 2.54 to 2.56 Å, 2 Ru at 2.57 to 2.64 Å and 6 Sb at 2.87 to 3.08 Å", "V3, V4 and V6": "1 Fe at 2.48 to 2.53 Å, 3 Ru at 2.56 to 2.64 Å and 6 Sb at 2.92 to 3.07 Å", "V7": "3 Fe (1 at 2.54 and 2 at 2.55 Å), 1 Ru at 2.59 Å and 6 Sb at 2.90 to 3.01 Å", "Fe1, Fe2, Fe3 and Fe4": "4 Sb at 2.51 to 2.54 Å and 4 V at 2.48 to 2.59 Å", "Ru1, Ru2, Ru3 and Ru4": "4 V at 2.56 to 2.64 Å and 4 Sb at 2.59 to 2.61 Å", "Sb1": "1 Fe at 2.51 Å, 3 Ru (1 at 2.59 and 2 at 2.60 Å) and 6 V (3 at 2.92, 2 at 3.04 and 1 at 3.05 Å)", "Sb2, Sb5 and Sb8": "3 Fe at 2.53 to 2.54 Å, 1 Ru at 2.60 to 2.61 Å and 6 V at 2.90 to 3.01 Å", "Sb3, Sb4 and Sb6": "2 Fe at 2.52 to 2.53 Å, 2 Ru at 2.60 to 2.61 Å and 6 V at 2.87 to 3.08 Å", "Sb7": "4 Ru (3 at 2.59 and 1 at 2.60 Å) and 6 V at 2.99 to 3.02 Å"}, "lowest_mixture_of_other_formulas": [{"formula": "VSb", "space_group": "Cmcm", "share_of_atoms": 0.309, "formation_energy_eV_per_atom": -0.275, "structure_is_from": "the Materials Project"}, {"formula": "RuSb2", "space_group": "Pnnm", "share_of_atoms": 0.268, "formation_energy_eV_per_atom": -0.286, "structure_is_from": "the Materials Project"}, {"formula": "V2Ru", "space_group": "I4/mmm", "share_of_atoms": 0.232, "formation_energy_eV_per_atom": -0.374, "structure_is_from": "OQMD"}, {"formula": "VFe7", "space_group": "I4/mmm", "share_of_atoms": 0.191, "formation_energy_eV_per_atom": -0.08, "structure_is_from": "our own calculations"}], "energy_above_that_mixture_meV_per_atom": 57}, "notes_on_the_results": {"notes": ["The states at the Fermi level are averaged over about 0.1 eV. Its bands overlap so little that this average may be what gives it most of them, so they and the Sommerfeld coefficient are only rough.", "The formation energy is relative to bcc V, ferromagnetic bcc Fe, hcp Ru and rhombohedral Sb.", "It has no gap, as the valence and conduction bands overlap, by at least 0.03 eV.", "With spin–orbit coupling it has no gap, as the valence and conduction bands overlap by at least 0.03 eV. Without it there is none, as they overlap by at least 0.03 eV. The two overlaps come from different k-points, so a change in them needn't all be the coupling's.", "Its bands, in r²SCAN, touch or overlap only slightly, and that functional can close a real gap."]}, "run_times": {"relaxation_and_ground_state": ["The learned potential PET-OMat, first guess at the structure, which DFT may not use (24 atoms): 8 s on 4 vCPUs (AMD EPYC).", "r²SCAN single point, with its SCF unconverged (24 atoms, 24 k-points, spin-polarised): 10 min on 4 vCPUs (AMD EPYC).", "r²SCAN single point, 16 runs (spin-polarised): from 2.7 min (24 atoms, 84 k-points, light settings) to 15 min (24 atoms, 64 k-points, light settings) on 16 vCPUs (AMD EPYC), summing to 91 min.", "r²SCAN relaxation, 2 runs (24 atoms, spin-polarised): 2.1 min (100 k-points, 6 steps) and 2.5 min (80 k-points, 7 steps) on 16 vCPUs (AMD EPYC).", "r²SCAN single point, 45 runs: from 20 s (24 atoms, 84 k-points, light settings) to 4.3 min (48 atoms, 126 k-points, spin-polarised) on 16 vCPUs (AMD EPYC), summing to 52 min.", "r²SCAN single point with band energies, 3 runs (48 atoms, 126 k-points, spin-polarised): from 4.1 min (bands at 15 k-points) to 6.4 min (bands at 82 k-points) on 16 vCPUs (AMD EPYC), summing to 15 min.", "r²SCAN single point with density of states (48 atoms, 24 k-points, 192-point k-mesh for the density of states, spin-polarised): 9.4 min on 16 vCPUs (AMD EPYC).", "r²SCAN+SOC single point with density of states (48 atoms, 24 k-points, 192-point k-mesh for the density of states): 2.9 h on 16 vCPUs (AMD EPYC).", "r²SCAN+SOC single point with band energies (48 atoms, 24 k-points, bands at 15 k-points): 7.2 min on 16 vCPUs (AMD EPYC).", "Together these used 94 vCPU-hours."]}}